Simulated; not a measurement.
{"formula": "BaSn2F10", "space_group": "C2/c", "property": "Bader charges", "method": {"name": "r²SCAN, with Bader's analysis of the density", "program": "our DFT code", "known_error": "In our tests on over 100 crystals, our DFT code's and VASP's mean charges of an element differed by 0.01 e in the median, and by about 0.3 e at most, in perchlorates, where our DFT code's match a calculation with all the electrons."}, "notes": ["A Bader charge is not an oxidation state: in a salt it's usually smaller, and in an alloy it also counts how the atoms share the space.", "Our own script averages the atoms' charges, and gives any maximum of the density on a bond between two like atoms of a non-metal or metalloid to those atoms.", "The values leave out spin–orbit coupling.", "The remaining notes are on the crystal's structure and ground state.", "The gap of a halide in r²SCAN is typically 25 to 35% too narrow, by our tests."], "caution": "The crystal's structure or ground state is in some doubt; see the notes after the results.", "values": {"mean_charges_e": {"Ba": 1.8, "Sn": 2.84, "F": -0.75}, "mean_basin_volumes_Å3": {"Ba": 24.2, "Sn": 9.4, "F": 14.2}}, "structure": {"cell": {"a": 14.155, "b": 5.079, "c": 11.171, "beta": 112.46}, "sites": [["Ba", "4e", 0, -0.0512, 0.25], ["Sn", "8f", 0.176, 0.4766, 0.6155], ["F", "8f", 0.0953, 0.154, 0.5707], ["F", "8f", 0.1195, 0.3533, 0.9488], ["F", "8f", 0.0715, 0.3936, 0.1757], ["F", "8f", 0.1949, 0.1256, 0.3934], ["F", "8f", 0.241, 0.3066, 0.7981]], "relaxed_in": "r²SCAN", "starting_structure": "a calculated one from the Open Quantum Materials Database"}, "ground_state": {"method": "r²SCAN", "program": "our DFT code", "energy_above_hull_meV_per_atom": 2, "magnetic_order": "none"}, "notes_on_the_results": {"notes": ["The remaining notes are on the crystal's structure and ground state.", "The crystal's relaxation moved far from the starting structure."]}, "run_times": {"this_property": ["Our DFT code, r²SCAN single point with Bader charges (26 atoms, 120 k-points): 15 s on 16 vCPUs (AMD EPYC)."]}}